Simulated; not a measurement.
{"formula": "K3CaHP2O8", "space_group": "C2/m", "property": "large polarons", "method": {"name": "r²SCAN, by Fröhlich's model and Feynman's solution of it, from the band masses, the Born charges and the vibrations at Γ", "program": "dft", "known_error": "In our tests on six simple semiconductors and halides, the electrons' coupling lay within 20% of the value that follows from measurements in five (listed by Devreese, arXiv:cond-mat/0004497) and was half of it in CuCl (whose measured phonon we took from memory), and holes, edges of d or f bands and compounds of Pb, Bi or Po weren't tested."}, "notes": ["Masses are in electron masses, at the polar phonons' energy from each band edge, and α is the Fröhlich coupling. The model leaves out short-range forces, which can trap a carrier whatever its α.", "Here k is in the reciprocal vectors of the cell that is given.", "The remaining notes are on the crystal's structure and ground state.", "The gap in r²SCAN is typically 20 to 30% too narrow, by our tests."], "caution": "Some of these results are doubtful; see the notes after them.", "structure": {"cell": {"a": 9.881, "b": 5.725, "c": 7.398, "beta": 94.57}, "sites": [["K", "2a", 0, 0, 0], ["K", "4i", 0.331, 0, 0.3125], ["Ca", "2c", 0, 0, 0.5], ["H", "2b", 0, 0.5, 0], ["P", "4i", 0.3396, 0, 0.7529], ["O", "4i", 0.1847, 0, 0.7204], ["O", "4i", 0.3789, 0, 0.9627], ["O", "8j", 0.099, 0.2801, 0.3281]], "relaxed_in": "r²SCAN", "starting_structure": "a calculated one from the Materials Project"}, "values": {"electron_frohlich_coupling": null, "electron_polaron_binding_meV": null, "electron_polaron_mass_m_e": null, "hole_frohlich_coupling": null, "hole_polaron_binding_meV": null, "hole_polaron_mass_m_e": null, "mean_longitudinal_polar_phonon_meV": null}, "ground_state": {"method": "r²SCAN", "program": "dft", "energy_above_hull_meV_per_atom": 0, "magnetic_order": "none"}, "notes_on_the_results": {"notes": ["A vibration at Γ is imaginary, at 577i cm⁻¹, so the crystal would distort. That vibration's kinetic energy is 69% H, 17% P and 12% O.", "ε∞ is 2.47. What follows is for the undistorted crystal, and leaves out any vibration that stays imaginary with the long wave's own field. By the others, 1/ε∞ − 1/ε₀, as a mean over directions, is 0.471, which is over 1/ε∞, as it can be only in an unstable crystal. The longitudinal polar modes that screen most lie between 24 and 139 meV. One mean stands for them only roughly. Of all this, only ε∞ counts as a value.", "Electrons, at Γ: the conductivity mass is 0.52, and α uses ⟨√m⟩² = 0.52. Summed over the polar modes, α is 5.71, and with a mean phonon of 53 meV the length √(ħ/2mω) is 11.8 Å. The polaron is bound by 333 meV, and its mass is 3.0. The polaron's binding and mass are unsure, since so strongly coupled a carrier may well trap itself and hop, which a large polaron's model doesn't describe. None of these numbers for the electrons counts as a value, since the crystal would distort.", "Holes, at Γ: the conductivity mass is 3.0, and α uses ⟨√m⟩² = 4.1. Summed over the polar modes, α is 16.91, and with a mean phonon of 52 meV the length √(ħ/2mω) is 4.2 Å. The polaron is bound by 1730 meV, and its mass is 8900. With the band's anisotropy, the coupling is taken to add to the polaron's mass as α = 20.29 would in a round band. By direction and band, the masses run from about 2.0 to 34 or more, so one mass stands for them only roughly. The polaron's binding and mass are unsure, since so strongly coupled a carrier may well trap itself and hop, which a large polaron's model doesn't describe. Another valley at the zone-boundary point k = (1, 0, 0), 0.06 eV further from the gap, is left out. None of these numbers for the holes counts as a value, since the crystal would distort."]}, "run_times": {"this_property": ["r²SCAN DFPT Γ-point phonons, permittivity and Born charges with their ground state (15 atoms, 48 k-points, further k-points of its own for the field's response): 26 s on 16 vCPUs (Intel Xeon).", "r²SCAN single point with band energies (15 atoms, 48 k-points, bands at 105 k-points): 3 s on 16 vCPUs (AMD EPYC).", "r²SCAN single point with band energies, 3 runs (15 atoms, 48 k-points, bands at 5 k-points): 6 to 11 s each on 4 vCPUs (Intel Xeon), summing to 28 s.", "Together these used 9.6 vCPU-minutes."]}}